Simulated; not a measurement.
{"material": "Ni(001) on Al₂SiO₅(001) (andalusite structure)", "family": "metal films on oxides and halides", "design": {"metal": "Ni(001)", "substrate": "Al2SiO5(001)"}, "interface": "Ni(001) on Al₂SiO₅(001) (andalusite structure)", "metal_structure": "fcc", "model": "A clean film on a clean face, at 0 K. It is strained to a common cell with at least six of its atoms to a layer, and never to a smaller one or a multiple of that, even where the two lattices match, so it usually meets the face at many different sites. The work of adhesion is the work to part them, or twice the metal's surface energy if that is less. The contact angle follows from it by the Young–Dupré equation.", "method": "r²SCAN+rVV10 with PAW at 450 eV, in the DFT code. The learned potential PET-MAD searched for the face's reconstruction and the film's placing, and DFT relaxed the lowest that it found, with the ceramic's lower half held and the film's outer layers rigid. There is no dipole correction. Each material's crystal and surface energy, and an insulator's band edges, were calculated once beforehand, and aren't among this design's timed runs.", "check_against_measurements": {"summary": "The work of adhesion was compared with published wetting, mostly read at second hand (Harding 1970, Ogino 1973, Li 1992, Gladkikh 2015, and others). Nearly all is of liquid drops, whose works were divided by 0.78, the median ratio of the liquids' measured tensions to the calculated surface energies. On 46 pairs, changes were 0.73 J/m² off, against 0.84 for predicting none, but changes of substrate alone were no better than predicting none, and Fe, Co and Ni on silica came out about 1 J/m² too low. So the least change is supported only for a change of metal. A single contact angle, fitted to all pairs, does better, at 0.60. Pairs that reacted in the laboratory were left out, though some are allowed here, such as Ti on MgO. The angle was not scored, and the height and the barrier are unchecked. Three pairs that were found later, on Y₂O₃ and BaTiO₃, were missed by 0.4 to 0.6 J/m², and leave those figures nearly as they are. Only 16 of the listed crystals were compared, so the rest are unchecked, as are films of Sb, Bi and compounds.", "properties": {"work of adhesion": {"bar": "missed, with an error in a change of 0.73 J/m² where at most 0.45 was allowed, and 73% of signs right where 80% were needed", "least_change_taken_as_resolved": "0.8 J/m²"}}, "failed": {"a work of adhesion's change between two substrates": "an error in a change of 0.68 J/m², against a bar of 0.45 and 0.60 for predicting no change"}}, "warnings": ["The pair was screened for reactions by a potential with no spin, which can miss this metal's."], "work_of_adhesion_J_per_m2": 1.29, "work_to_part_J_per_m2": 1.29, "work_to_part_before_sides_relax_J_per_m2": 2.29, "work_to_part_by_PET_MAD_J_per_m2": 0.88, "given_back_as_sides_relax_J_per_m2": {"film": 0.28, "ceramic": 0.72}, "contact_angle_degrees": 124, "metal_surface_energy_J_per_m2": 2.91, "ceramic_surface_energy_mean_of_both_faces_J_per_m2": 1.87, "first_layer_above_highest_ceramic_atom_angstrom": 1.39, "first_layer_to_nearest_ceramic_atom": {"Ni–Al": {"least_angstrom": 2.25, "mean_angstrom": 2.98, "film_atoms": 10, "film_atoms_near_the_least": 2, "near_means_within_angstrom": 0.35}, "Ni–O": {"least_angstrom": 1.93, "mean_angstrom": 2.39, "film_atoms": 10, "film_atoms_near_the_least": 7, "near_means_within_angstrom": 0.35}, "Ni–Si": {"least_angstrom": 2.99, "mean_angstrom": 3.49, "film_atoms": 10, "film_atoms_near_the_least": 7, "near_means_within_angstrom": 0.35}}, "in_the_top_angstrom_of_a_cell_of_the_bare_face": "2 O and 1 Al", "area_angstrom2": 61.2, "film_principal_strains": [0.0165, 0.0022], "angle_as_laid_between_film_shortest_in_plane_bond_and_face_shortest_repeat_degrees": 18.7, "k_mesh": [3, 3, 1], "electron_barrier_with_HSE06_edges_eV": 3.38, "ceramic_HSE06_gap_on_its_mesh_eV": 6.85, "barrier_range_over_the_middle_atoms_eV": 0.6, "barrier_definition": "The bulk's HSE06 conduction edge, lined up on the electrostatic potential at the slab's middle atoms, less the slab's r²SCAN+rVV10 Fermi level. The range is the span of those atoms' line-ups. That span is between single sites of a thin, relaxed slab, and isn't the mean's error. In 173 test designs the innermost atoms alone moved the mean by at most about 0.25 eV.", "bulk_HSE06_and_r2SCAN_edges_seconds_on_16_CPUs": 148, "crystals": ["Al₂SiO₅ is indexed in Pnnm, with a = 7.768 Å, b = 7.879 Å, c = 5.551 Å, as DFT relaxed it. It started from the Crystallography Open Database's entry 2101671, which PET-MAD relaxed first."], "structure_relaxed_by_PET_MAD": {"cell_angstrom": [[7.768, 0.0, 0.0], [0.0, 7.879, 0.0], [0.0, 0.0, 28.424]], "elements": ["Al", "O", "O", "Al", "Al", "Si", "Si", "O", "O", "O", "O", "O", "O", "O", "O", "Al", "Al", "O", "O", "Al", "Al", "Si", "Si", "O", "O", "O", "O", "O", "O", "O", "O", "Al", "Al", "O", "O", "Al", "Al", "Si", "Si", "O", "O", "O", "O", "O", "O", "O", "O", "Al", "Al", "O", "O", "Al", "Al", "Si", "Si", "O", "O", "O", "O", "O", "O", "O", "O", "Al", "Ni", "Ni", "Ni", "Ni", "Ni", "Ni", "Ni", "Ni", "Ni", "Ni", "Ni", "Ni", "Ni", "Ni", "Ni", "Ni", "Ni", "Ni", "Ni", "Ni", "Ni", "Ni", "Ni", "Ni", "Ni", "Ni", "Ni", "Ni", "Ni", "Ni", "Ni", "Ni", "Ni", "Ni", "Ni", "Ni", "Ni", "Ni", "Ni", "Ni"], "positions_angstrom": [[3.882, 3.94, 5.781], [5.34, 4.949, 5.5], [2.424, 2.93, 5.5], [4.742, 1.068, 7.112], [3.022, 6.811, 7.112], [5.856, 5.852, 6.768], [1.908, 2.027, 6.769], [4.606, 2.804, 6.947], [3.159, 5.075, 6.948], [4.769, 7.152, 6.786], [2.995, 0.728, 6.786], [7.257, 6.596, 6.926], [0.507, 1.283, 6.926], [2.207, 2.88, 8.186], [5.558, 5.0, 8.186], [3.883, 3.939, 8.313], [7.766, 7.879, 8.181], [5.929, 0.99, 8.385], [1.835, 6.888, 8.385], [1.029, 2.822, 9.602], [6.737, 5.057, 9.601], [1.882, 5.896, 9.686], [5.884, 1.982, 9.685], [0.576, 1.08, 9.642], [7.191, 6.799, 9.642], [0.799, 4.712, 9.605], [6.967, 3.167, 9.603], [3.291, 5.039, 9.689], [4.476, 2.84, 9.689], [1.781, 6.835, 10.994], [5.987, 1.044, 10.994], [0.0, 0.0, 11.006], [3.884, 3.94, 11.097], [5.665, 4.984, 11.109], [2.103, 2.895, 11.109], [4.87, 1.096, 12.424], [2.875, 6.778, 12.44], [5.773, 5.899, 12.45], [1.973, 2.0, 12.467], [4.475, 2.869, 12.488], [3.301, 5.015, 12.485], [4.68, 7.095, 12.425], [3.06, 0.795, 12.514], [7.173, 6.769, 12.394], [0.586, 1.106, 12.399], [2.065, 2.955, 13.814], [5.668, 4.998, 13.825], [3.906, 3.969, 13.905], [7.767, -0.017, 13.738], [6.014, 1.043, 13.829], [1.72, 6.748, 13.85], [0.997, 2.818, 15.28], [6.762, 5.039, 15.32], [1.986, 5.92, 15.226], [5.824, 2.009, 15.12], [0.668, 1.084, 15.038], [7.133, 6.77, 15.078], [0.892, 4.708, 15.5], [6.959, 3.187, 15.121], [3.411, 5.196, 15.308], [4.413, 2.753, 15.273], [1.666, 6.984, 16.444], [6.172, 1.035, 16.411], [7.764, 0.026, 16.284], [8.24, 6.55, 18.019], [5.9, 6.036, 17.779], [3.68, 5.167, 17.524], [8.919, 4.227, 17.644], [7.355, 9.45, 17.936], [5.023, 8.363, 17.828], [2.803, 7.58, 17.838], [6.53, 3.814, 17.797], [4.198, 10.728, 17.558], [9.704, 9.899, 17.758], [9.848, 5.903, 19.491], [7.366, 5.179, 19.552], [4.991, 4.461, 19.437], [2.766, 3.614, 19.391], [8.945, 8.378, 19.483], [6.634, 7.603, 19.48], [4.317, 6.797, 19.466], [8.208, 10.786, 19.523], [5.753, 10.026, 19.501], [3.501, 9.159, 19.463], [8.175, 6.796, 21.191], [5.845, 6.008, 21.191], [3.514, 5.22, 21.191], [8.952, 4.432, 21.191], [7.399, 9.16, 21.191], [5.068, 8.372, 21.191], [2.738, 7.584, 21.191], [6.622, 3.644, 21.191], [4.291, 10.735, 21.191], [9.729, 9.947, 21.191], [9.729, 6.008, 22.924], [7.399, 5.22, 22.924], [5.068, 4.432, 22.924], [2.738, 3.644, 22.924], [8.952, 8.372, 22.924], [6.622, 7.584, 22.924], [4.291, 6.796, 22.924], [8.176, 10.735, 22.924], [5.845, 9.947, 22.924], [3.515, 9.16, 22.924]]}, "structure_relaxed_by_DFT": {"cell_angstrom": [[7.768, 0.0, 0.0], [0.0, 7.879, 0.0], [0.0, 0.0, 28.424]], "elements": ["Al", "O", "O", "Al", "Al", "Si", "Si", "O", "O", "O", "O", "O", "O", "O", "O", "Al", "Al", "O", "O", "Al", "Al", "Si", "Si", "O", "O", "O", "O", "O", "O", "O", "O", "Al", "Al", "O", "O", "Al", "Al", "Si", "Si", "O", "O", "O", "O", "O", "O", "O", "O", "Al", "Al", "O", "O", "Al", "Al", "Si", "Si", "O", "O", "O", "O", "O", "O", "O", "O", "Al", "Ni", "Ni", "Ni", "Ni", "Ni", "Ni", "Ni", "Ni", "Ni", "Ni", "Ni", "Ni", "Ni", "Ni", "Ni", "Ni", "Ni", "Ni", "Ni", "Ni", "Ni", "Ni", "Ni", "Ni", "Ni", "Ni", "Ni", "Ni", "Ni", "Ni", "Ni", "Ni", "Ni", "Ni", "Ni", "Ni", "Ni", "Ni", "Ni", "Ni"], "positions_angstrom": [[3.882, 3.94, 5.781], [5.34, 4.949, 5.5], [2.424, 2.93, 5.5], [4.742, 1.068, 7.112], [3.022, 6.811, 7.112], [5.856, 5.852, 6.768], [1.908, 2.027, 6.769], [4.606, 2.804, 6.947], [3.159, 5.075, 6.948], [4.769, 7.152, 6.786], [2.995, 0.728, 6.786], [7.257, 6.596, 6.926], [0.507, 1.283, 6.926], [2.207, 2.88, 8.186], [5.558, 5.0, 8.186], [3.883, 3.939, 8.313], [7.766, 7.879, 8.181], [5.929, 0.99, 8.385], [1.835, 6.888, 8.385], [1.029, 2.822, 9.602], [6.737, 5.057, 9.601], [1.882, 5.896, 9.686], [5.884, 1.982, 9.685], [0.576, 1.08, 9.642], [7.191, 6.799, 9.642], [0.799, 4.712, 9.605], [6.967, 3.167, 9.603], [3.291, 5.039, 9.689], [4.476, 2.84, 9.689], [1.781, 6.835, 10.994], [5.987, 1.044, 10.994], [0.0, 0.0, 11.006], [3.884, 3.94, 11.097], [5.665, 4.984, 11.109], [2.103, 2.895, 11.109], [4.872, 1.104, 12.43], [2.88, 6.776, 12.439], [5.777, 5.898, 12.454], [1.975, 2.002, 12.469], [4.461, 2.866, 12.479], [3.311, 5.021, 12.474], [4.682, 7.098, 12.441], [3.064, 0.795, 12.51], [7.171, 6.774, 12.381], [0.589, 1.111, 12.382], [2.06, 2.966, 13.807], [5.679, 4.98, 13.816], [3.899, 3.966, 13.901], [7.766, -0.005, 13.717], [6.024, 1.07, 13.815], [1.717, 6.755, 13.823], [1.007, 2.826, 15.293], [6.753, 5.057, 15.328], [1.977, 5.927, 15.202], [5.825, 2.005, 15.131], [0.66, 1.103, 15.008], [7.136, 6.773, 15.035], [0.886, 4.718, 15.488], [6.952, 3.196, 15.196], [3.399, 5.195, 15.278], [4.411, 2.751, 15.264], [1.662, 6.987, 16.415], [6.167, 1.017, 16.4], [7.768, 0.024, 16.23], [8.218, 6.691, 18.068], [5.941, 6.003, 17.843], [3.742, 5.188, 17.5], [8.935, 4.282, 17.684], [7.385, 9.252, 18.028], [5.019, 8.32, 17.846], [2.81, 7.588, 17.846], [6.58, 3.724, 17.834], [4.124, 10.702, 17.511], [9.667, 9.904, 17.839], [9.837, 5.914, 19.515], [7.4, 5.153, 19.565], [5.016, 4.426, 19.467], [2.771, 3.622, 19.429], [8.972, 8.38, 19.572], [6.618, 7.556, 19.566], [4.308, 6.759, 19.509], [8.191, 10.778, 19.554], [5.756, 9.995, 19.526], [3.512, 9.162, 19.505], [8.181, 6.781, 21.262], [5.85, 5.993, 21.262], [3.52, 5.205, 21.262], [8.958, 4.417, 21.262], [7.404, 9.145, 21.262], [5.074, 8.357, 21.262], [2.743, 7.569, 21.262], [6.627, 3.63, 21.262], [4.297, 10.721, 21.262], [9.734, 9.933, 21.262], [9.734, 5.993, 22.995], [7.404, 5.205, 22.995], [5.074, 4.417, 22.995], [2.743, 3.629, 22.995], [8.958, 8.357, 22.995], [6.627, 7.569, 22.995], [4.297, 6.781, 22.995], [8.181, 10.721, 22.995], [5.85, 9.933, 22.995], [3.52, 9.145, 22.995]]}, "run_times": ["search of a film's placings with PET-MAD (104 atoms): 106 s on 16 vCPUs (AMD EPYC).", "r²SCAN+rVV10 relaxation of a slab (104 atoms): 412 s on 60 vCPUs (AMD EPYC).", "r²SCAN+rVV10 relaxation of a slab, 4 runs (40 to 64 atoms): 49 to 685 s each on 16 vCPUs (AMD EPYC, Intel Xeon).", "r²SCAN+rVV10 levels of a slab (104 atoms): 94 s on 60 vCPUs (Intel Xeon)."]}